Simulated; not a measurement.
{"material": "amorphous Sb₃₄Ge₂₉Te₃₇", "family": "selector and phase-change alloys", "design": {"base": "Ge", "second": "Te", "second_percent": 37, "third": "Sb", "third_percent": 34, "fourth": null, "fourth_percent": 0}, "nominal_atomic_percent": {"Ge": 29.0, "Sb": 34.0, "Te": 37.0}, "method": "One cell of this glass, which learned potentials quenched from the melt and DFT then relaxed. One cell's values scatter about the glass's. The melts were cooled under a load, which was chosen to bring six trial glasses near their measured densities. So fast a quench leaves more disorder than a real glass has, and the composition may really crystallise or unmix. The cells were relaxed in r²SCAN+rVV10 at one k-point, without spin, first by VASP and then more tightly by our DFT code, which moved this cell's atoms by up to 0.03 Å. The density, the neighbours, the spectrum and HSE06's levels are our DFT code's, of the cells as it left them. The moduli, the formation energy and any dielectric constant are VASP's, of the cells as VASP had left them. A cell counts as relaxed if no force is over 0.15 eV/Å. A learned potential proposes how the ions follow a strain or a field, and directions in which it slides are pinned. That can leave one cell's modulus a fifth too high. The moduli are Voigt's averages, an upper bound. Neighbours are counted within 0.4 Å of the sum of their covalent radii but not across four-membered rings, and their means are over the atoms. The mean bond length averages each kind of bond's median. The formation energy is from the elements' crystals and molecules, whose runs had their own cutoff and k-meshes, with no correction. The electrons' responses are plain r²SCAN's. The spectrum is our DFT code's, of independent electrons on a 2×2×2 mesh, with the empty bands raised by HSE06's shift. Tauc's line is fitted where α is 100,000 to 400,000 per cm. The index is at 1550 nm, from that spectrum alone. The index leaves out the defects' absorption, below the Tauc gap or under 0.25 eV in r²SCAN. A nearly gapless cell's index can be a fifth from the others'. In plain r²SCAN this cell's gap is 0.32 eV at Γ, but 0.02 eV on the spectrum's mesh, so a gap at Γ overstates its band gap.", "check_against_measurements": {"summary": "Against measurements on chalcogenide films and glasses, this method's mean error, and its root-mean-square error in a change, were: density 3% low and 4% (32 cases, and 1 with no value); Young's modulus 14% low and 20% (32 cases); index 7% high and 11% (18 cases); dielectric constant κ 4% high and 24% (8 cases, and 2 with no value); Tauc gap 22% low and 29% (27 cases). Over amorphous materials of all sorts, they were 1% high and 2% for 50 bond lengths, and 1% high and 13% for 53 coordination numbers. Between like materials the Tauc gap did no better than predicting no change. There were too few cases to judge dielectric constant κ. No formation energy or thermal conductivity was compared. The check didn't have our DFT code's relaxation, spectra and levels, so the errors with those are untested.", "properties": {"density": {"bar": "met", "least_change_taken_as_resolved": "10%"}, "Young's modulus": {"bar": "missed, with an error in a change of 20%, against a bar of 13% and 44% for predicting no change", "least_change_taken_as_resolved": "22%"}, "refractive index": {"bar": "missed, with an error in a change of 11%, against a bar of 3.5% and 22% for predicting no change", "least_change_taken_as_resolved": "13%"}, "mean bond length": {"bar": "missed, with an error in a change of 2.7% among films, against a bar of 2% and 22% for predicting no change", "least_change_taken_as_resolved": "4%"}, "mean coordination number": {"bar": "missed, with an error in a change of 13% (15% among films), against a bar of 10% and 69% for predicting no change", "least_change_taken_as_resolved": "17%"}}, "failed": {"Tauc gap, between like materials": "an error in a change of 29%, against a bar of 9% and 24% for predicting no change"}}, "atoms_in_the_cell": {"Ge": 29, "Sb": 34, "Te": 37}, "density_g_per_cm3": 5.728, "youngs_modulus_gpa": null, "mean_coordination": 3.04, "mean_bond_length_angstrom": 2.745, "formation_energy_ev_per_atom": 0.083, "refractive_index": 5.047, "tauc_gap_ev": 0.378, "bulk_modulus_gpa": null, "shear_modulus_gpa": null, "hse06_gap_between_levels_at_gamma_ev": 0.506, "failures": ["It gave no response to a field. The electrons didn't reach self-consistency."], "structure_from_the_learned_potential": {"cubic_cell_side_angstrom": 14.579, "positions_angstrom": {"Ge": [[4.545, 9.733, 1.704], [8.825, 0.721, 7.772], [8.39, 8.072, 3.638], [8.424, 10.831, 12.675], [12.159, 1.424, 13.419], [13.306, 3.724, 10.472], [14.134, 12.076, 8.103], [10.089, 5.738, 9.595], [10.843, 3.559, 10.478], [8.141, 14.553, 14.126], [10.549, 3.238, 12.91], [10.398, 1.411, 4.576], [8.42, 2.417, 13.883], [4.756, 5.68, 5.503], [11.611, 2.861, 3.081], [12.329, 8.666, 0.267], [4.739, 10.228, 9.672], [5.318, 12.626, 9.244], [3.198, 11.957, 5.993], [0.983, 9.788, 1.634], [3.193, 4.441, 10.873], [6.141, 8.865, 6.667], [8.863, 10.486, 4.263], [14.308, 14.558, 5.393], [6.915, 11.008, 5.708], [0.504, 9.733, 11.345], [8.392, 0.818, 3.311], [12.655, 1.68, 1.223], [1.04, 2.298, 2.892]], "Sb": [[6.181, 0.02, 10.793], [14.223, 6.021, 2.894], [5.165, 12.199, 4.043], [11.617, 5.334, 14.225], [8.016, 3.087, 1.861], [7.196, 9.269, 9.253], [14.097, 6.122, 11.348], [10.085, 1.023, 10.174], [9.753, 13.869, 1.612], [1.652, 6.033, 9.346], [8.634, 13.371, 11.784], [3.901, 2.386, 14.35], [7.681, 11.92, 8.142], [6.212, 3.984, 13.679], [14.261, 14.446, 2.27], [4.721, 2.886, 7.656], [11.303, 10.379, 5.528], [2.183, 4.788, 5.507], [9.977, 6.369, 4.974], [7.978, 11.658, 2.048], [5.727, 8.116, 12.615], [4.871, 1.959, 3.397], [14.264, 1.622, 11.768], [12.627, 14.222, 10.293], [8.231, 4.988, 7.662], [12.444, 7.445, 9.313], [10.227, 4.922, 2.196], [5.974, 5.689, 1.592], [0.131, 3.751, 8.201], [12.971, 5.745, 7.024], [6.38, 0.109, 4.98], [9.847, 9.324, 10.9], [4.061, 14.566, 12.739], [14.452, 12.352, 13.631]], "Te": [[8.123, 7.493, 1.041], [7.243, 2.592, 9.018], [11.406, 11.831, 8.119], [2.589, 9.182, 3.559], [11.752, 7.96, 3.393], [0.466, 7.194, 5.639], [5.722, 7.764, 4.093], [5.71, 5.148, 11.186], [11.791, 13.778, 4.622], [1.225, 0.128, 14.493], [9.201, 6.755, 11.894], [6.468, 3.75, 4.984], [2.589, 1.441, 4.948], [0.331, 7.57, 0.372], [14.352, 0.427, 8.055], [5.343, 5.961, 8.057], [3.331, 8.566, 11.13], [5.871, 10.879, 13.207], [2.456, 5.004, 2.712], [3.13, 2.019, 9.918], [13.957, 3.923, 0.573], [0.518, 11.847, 5.449], [4.049, 7.385, 0.245], [5.715, 14.164, 0.468], [0.983, 12.385, 11.007], [13.738, 3.293, 4.57], [10.483, 2.663, 6.866], [3.535, 13.828, 7.82], [2.142, 4.271, 13.194], [11.737, 13.423, 13.166], [0.153, 9.31, 8.728], [3.591, 9.585, 7.283], [13.189, 10.841, 1.886], [9.793, 10.423, 0.289], [9.928, 8.416, 7.034], [2.688, 11.07, 0.166], [12.432, 9.924, 12.337]]}}, "structure_relaxed_by_dft": {"cubic_cell_side_angstrom": 14.704, "positions_angstrom": {"Ge": [[4.778, 9.51, 2.126], [9.034, 0.703, 7.967], [8.309, 8.186, 3.587], [8.59, 10.881, 12.851], [12.224, 1.477, 13.589], [13.384, 3.85, 10.68], [14.176, 12.353, 8.144], [10.281, 5.744, 9.468], [10.93, 3.649, 10.658], [8.187, 14.648, 14.13], [10.574, 3.291, 13.1], [10.461, 1.221, 4.54], [8.432, 2.404, 13.979], [4.651, 4.719, 6.789], [11.635, 2.745, 3.052], [12.566, 9.032, 0.2], [5.044, 10.232, 9.76], [5.322, 12.677, 9.288], [3.148, 11.948, 6.119], [1.063, 9.854, 1.65], [3.118, 4.443, 10.849], [6.094, 8.943, 6.467], [8.84, 10.639, 4.195], [14.312, 14.564, 5.362], [6.882, 11.175, 5.638], [0.446, 9.916, 11.597], [8.407, 0.633, 3.302], [12.933, 1.88, 1.189], [1.003, 2.447, 3.441]], "Sb": [[6.41, 14.61, 10.76], [14.257, 6.173, 2.944], [5.014, 12.294, 4.079], [11.319, 5.428, 14.552], [7.888, 2.871, 1.848], [7.543, 9.56, 8.958], [14.228, 6.288, 11.517], [10.254, 1.084, 10.365], [9.767, 13.883, 1.508], [1.601, 6.162, 9.482], [8.879, 13.412, 11.88], [4.273, 2.576, 14.314], [7.676, 12.268, 7.952], [6.465, 4.239, 13.554], [14.703, 0.203, 2.253], [4.849, 2.219, 7.806], [11.304, 10.653, 5.489], [2.033, 4.886, 5.807], [9.974, 6.516, 4.944], [7.993, 11.699, 1.889], [5.698, 8.015, 12.829], [4.705, 1.903, 3.584], [14.332, 1.676, 11.915], [12.757, 14.358, 10.501], [8.49, 4.805, 7.495], [12.604, 7.677, 9.491], [10.029, 4.713, 2.333], [5.906, 5.582, 1.56], [0.014, 3.986, 8.353], [13.01, 5.985, 7.203], [6.359, 0.011, 5.001], [9.873, 9.487, 10.896], [4.248, 0.22, 12.606], [0.492, 12.653, 13.971]], "Te": [[8.053, 7.45, 1.011], [7.406, 2.649, 9.107], [11.409, 12.09, 7.949], [2.558, 9.205, 3.664], [11.843, 7.837, 3.259], [0.448, 7.317, 5.769], [5.735, 7.667, 4.074], [5.63, 5.151, 10.877], [11.922, 13.751, 4.276], [1.738, 0.394, 0.026], [9.025, 6.871, 11.55], [6.351, 3.825, 4.945], [2.561, 1.486, 5.408], [0.353, 7.697, 0.355], [14.276, 0.565, 7.893], [6.088, 6.583, 8.078], [3.472, 8.695, 11.211], [6.001, 10.797, 13.119], [2.458, 4.762, 2.975], [3.001, 1.973, 9.961], [13.857, 4.277, 0.494], [0.501, 11.916, 5.48], [4.03, 7.427, 0.379], [5.768, 14.22, 0.276], [1.237, 12.51, 11.283], [13.599, 3.565, 4.666], [10.663, 2.541, 6.79], [3.192, 13.619, 8.133], [2.331, 4.391, 13.292], [11.893, 13.598, 13.318], [0.114, 9.538, 8.945], [3.68, 9.58, 7.412], [13.458, 11.001, 1.909], [9.837, 10.166, 0.381], [10.188, 8.523, 7.016], [2.742, 11.08, 0.118], [12.537, 10.302, 12.441]]}}, "structure_as_vasp_had_left_it": {"cubic_cell_side_angstrom": 14.719, "positions_angstrom": {"Ge": [[4.78, 9.529, 2.133], [9.051, 0.687, 7.971], [8.315, 8.197, 3.587], [8.604, 10.893, 12.851], [12.232, 1.479, 13.604], [13.401, 3.85, 10.696], [14.195, 12.361, 8.158], [10.288, 5.752, 9.479], [10.943, 3.654, 10.668], [8.194, 14.669, 14.149], [10.581, 3.298, 13.112], [10.472, 1.229, 4.55], [8.434, 2.414, 13.996], [4.649, 4.72, 6.814], [11.648, 2.755, 3.059], [12.566, 9.041, 0.202], [5.061, 10.244, 9.78], [5.329, 12.692, 9.297], [3.154, 11.956, 6.12], [1.06, 9.862, 1.647], [3.123, 4.443, 10.862], [6.107, 8.952, 6.479], [8.853, 10.652, 4.194], [14.333, 14.591, 5.373], [6.892, 11.188, 5.642], [0.453, 9.918, 11.601], [8.416, 0.638, 3.311], [12.944, 1.883, 1.192], [1.006, 2.453, 3.431]], "Sb": [[6.414, 14.632, 10.773], [14.27, 6.185, 2.953], [5.022, 12.31, 4.075], [11.334, 5.444, 14.559], [7.893, 2.884, 1.857], [7.566, 9.575, 8.962], [14.248, 6.296, 11.531], [10.266, 1.08, 10.376], [9.781, 13.9, 1.514], [1.609, 6.171, 9.487], [8.892, 13.435, 11.891], [4.257, 2.562, 14.341], [7.692, 12.292, 7.958], [6.452, 4.238, 13.576], [14.711, 0.193, 2.258], [4.857, 2.209, 7.818], [11.322, 10.667, 5.498], [2.027, 4.876, 5.817], [9.981, 6.522, 4.945], [7.991, 11.716, 1.887], [5.702, 8.005, 12.837], [4.711, 1.909, 3.585], [14.353, 1.672, 11.937], [12.775, 14.364, 10.516], [8.507, 4.798, 7.494], [12.611, 7.68, 9.496], [10.042, 4.731, 2.335], [5.908, 5.595, 1.574], [0.018, 3.98, 8.359], [13.02, 5.981, 7.203], [6.365, 0.016, 5.013], [9.911, 9.496, 10.9], [4.237, 0.209, 12.618], [0.478, 12.652, 13.982]], "Te": [[8.061, 7.461, 1.005], [7.419, 2.641, 9.117], [11.418, 12.107, 7.965], [2.552, 9.227, 3.67], [11.855, 7.863, 3.268], [0.449, 7.323, 5.772], [5.736, 7.674, 4.073], [5.644, 5.148, 10.887], [11.937, 13.77, 4.286], [1.747, 0.376, 0.034], [9.022, 6.885, 11.563], [6.345, 3.844, 4.953], [2.562, 1.496, 5.416], [0.346, 7.697, 0.36], [14.301, 0.566, 7.914], [6.108, 6.591, 8.084], [3.472, 8.695, 11.212], [6.006, 10.801, 13.099], [2.461, 4.777, 2.978], [3.002, 1.965, 9.978], [13.872, 4.283, 0.492], [0.501, 11.936, 5.484], [4.029, 7.44, 0.384], [5.771, 14.237, 0.28], [1.241, 12.521, 11.289], [13.62, 3.569, 4.674], [10.684, 2.542, 6.808], [3.199, 13.635, 8.135], [2.329, 4.401, 13.308], [11.895, 13.611, 13.334], [0.115, 9.541, 8.943], [3.689, 9.588, 7.421], [13.467, 11.014, 1.911], [9.842, 10.178, 0.376], [10.195, 8.535, 7.025], [2.734, 11.071, 0.092], [12.549, 10.319, 12.449]]}}, "notes_on_the_results": {"why_null": "Values of youngs_modulus_gpa, bulk_modulus_gpa and shear_modulus_gpa that aren't known to be sound are left out."}, "run_times": ["melt and quench on a learned NEP in LAMMPS, and an anneal on PET-MAD-S 1.6, 6 runs (100 atoms): 692 to 1,111 s each on 4 vCPUs (AMD EPYC, Intel Xeon).", "r²SCAN+rVV10 relaxation in our DFT code, 6 runs (100 atoms): 57 to 95 s each on 8 vCPUs (AMD EPYC).", "r²SCAN optical spectrum and HSE06 levels in our DFT code, 6 runs (100 atoms): 121 to 206 s each on 16 vCPUs (AMD EPYC, Intel Xeon)."]}